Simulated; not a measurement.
{"formula": "Li2PbNiO4", "space_group": "Imma", "property": "magnetic ordering temperature, exchange couplings and magnons", "method": {"name": "r²SCAN+U (U = 2.4 eV on Ni) fit to collinear orders' energies, with a classical Monte Carlo", "program": "The DFT code and UppASD 6.0.2", "known_error": "On oxides and fluorides with a U it was mostly too low, and came within a quarter of the measured ordering temperature for 7 of 9 in our first test but only 1 of 11 in a second, where it gave 0.1 to 2 times the measured one, and it was far too high for a ferromagnetic iodide."}, "notes": ["The couplings are from the energies of collinear orders, with the relaxed crystal held. 15 runs were made, in cells of up to 32 atoms. The k-meshes have 30 to 64 points.", "The magnons are from linear spin-wave theory without anisotropy.", "The Curie–Weiss temperature is much rougher than an ordering temperature, and can have the wrong sign where couplings compete.", "A coupling's neighbours are the number of such pairs that an atom of its first site has, on average.", "With the same couplings, quantum spins S would have mean-field and Curie–Weiss temperatures (S + 1)/S times as large as these classical ones.", "With a U the couplings and magnons may still be too strong. Classical spins order too low, which can hide that in the temperature.", "The values leave out spin–orbit coupling.", "The remaining notes are on the crystal's structure and ground state.", "In our tests on oxides of divalent Mn or Ni, the gap in r²SCAN with a U was mostly too narrow, by up to 1.8 eV.", "r²SCAN+U can choose the wrong magnetic order, or give one to a crystal that really has none."], "values": {"neel_temperature_K": 17, "mean_field_temperature_K": 28, "curie_weiss_temperature_K": 5.3, "model_keeps_the_order": true, "magnon_bandwidth_meV": 14, "fastest_magnon_speed_km_per_s": 1.9, "slowest_magnon_speed_km_per_s": 1.1, "mean_spins_with_what_they_induce_μB": {"Ni": 2.0}, "chief_couplings": [{"pair": "Ni–Ni", "distance_Å": 3.07, "neighbours": 2, "spins": "parallel", "J_meV": 2.79}, {"pair": "Ni–Ni", "distance_Å": 5.32, "neighbours": 4, "spins": "opposed", "J_meV": -0.03}, {"pair": "Ni–Ni", "distance_Å": 6.14, "neighbours": 4, "spins": "opposed", "J_meV": -0.55}, {"pair": "Ni–Ni", "distance_Å": 6.14, "neighbours": 2, "spins": "parallel", "J_meV": -0.49}, {"pair": "Ni–Ni", "distance_Å": 6.14, "neighbours": 4, "spins": "opposed", "J_meV": -0.16}, {"pair": "Ni–Ni", "distance_Å": 6.38, "neighbours": 2, "spins": "parallel", "J_meV": -0.1}, {"pair": "Ni–Ni", "distance_Å": 7.08, "neighbours": 4, "spins": "parallel", "J_meV": -0.02}]}, "structure": {"cell": {"a": 6.148, "b": 6.377, "c": 8.517}, "sites": [["Li", "4a", 0, 0, 0], ["Li", "4c", 0.25, 0.25, 0.25], ["Pb", "4b", 0, 0, 0.5], ["Ni", "4d", 0.25, 0.25, 0.75], ["O", "8h", 0, 0.0202, 0.748], ["O", "8i", 0.2507, 0.25, 0.9989]], "relaxed_in": "r²SCAN+U (U = 2.4 eV on Ni)", "starting_structure": "a calculated one from the Alexandria database"}, "ground_state": {"method": "r²SCAN+U", "program": "dft", "energy_above_hull_meV_per_atom": 20, "magnetic_order": "antiferromagnetic"}, "notes_on_the_results": {"notes": ["They are fitted to E = −Σ J e·e over pairs of unit vectors, so a positive J favours parallel spins. There are 7 couplings, out to 7.1 Å, which take in those of longer bonds. The fit misses the energies by 0.02 meV per spin, where those energies span 8.4 meV per spin.", "All of one atom's couplings add up to: Ni +7.29 meV. In such a sum each counts as positive where it favours this order. In the model, parallel spins lie 3.0 meV per spin above this order, with the structure held.", "In the model this order is stable against every small turn, so no spiral, canting or other order lies lower."]}, "run_times": {"this_property": ["r²SCAN+U single point, 5 runs (spin-polarised): from 16 s (16 atoms, 4×4×4 k-mesh) to 31 s (32 atoms, 36 k-points) on 4 vCPUs, summing to 2.0 min.", "r²SCAN+U single point, 10 runs (32 atoms, 30 k-points, spin-polarised): 6 to 18 s each on 16 vCPUs, summing to 2.1 min.", "UppASD, classical Heisenberg Monte Carlo temperature scan with the model's ground state and spin waves (4 spins and 44 couplings per cell, supercells of some thousands of spins): 23 s on 16 vCPUs (AMD EPYC).", "Together these used 47 vCPU-minutes."]}}